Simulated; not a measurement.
{"formula": "Mn2PS6", "space_group": "P-31m", "property": "electric field gradients and quadrupole couplings", "method": {"name": "r²SCAN+rVV10", "program": "dft", "known_error": "In our tests on 74 crystals, none a known magnet or with a U, 83 quadrupole couplings lay typically 10% from the measured ones, but small ones can be far off, and in four salts with nearly degenerate d orbitals Fe's Mössbauer splittings were mostly 1.6 to 3 times too large."}, "notes": ["The gradients are for atoms at rest. Vzz is the tensor's principal value of largest size. A coupling is the size of eQVzz/h, for the isotope's tabulated quadrupole moment Q (Stone, IAEA, INDC(NDS)-0833, 2021).", "The gradients are those of the magnetic state, whose order, uneven filling of the orbitals or slight distortion can give a site a gradient or an asymmetry that the structure's symmetry forbids. Where it makes a site's atoms differ, the largest is given. An NQR line leaves out the hyperfine field of that order, which would split it.", "The remaining notes are on the crystal's structure and ground state.", "Without a U, the gap in r²SCAN+rVV10 of a compound with moments on an open d shell can be several times too narrow.", "r²SCAN+rVV10 can choose the wrong magnetic order, or give one to a crystal that really has none."], "structure": {"cell": {"a": 5.755, "c": 5.648}, "sites": [["Mn", "2c", "1/3", "2/3", 0], ["P", "1a", 0, 0, 0], ["S", "6k", 0.3266, 0, 0.2267]], "relaxed_in": "r²SCAN+rVV10", "starting_structure": "a calculated one from the Alexandria database"}, "values": {"sites": {"Mn": {"Vzz_1e21_V_per_m2": 1.01, "asymmetry": 0.0, "Vzz_axis": "along c", "isotope": "55Mn", "quadrupole_coupling_size_MHz": 8.07, "highest_NQR_line_MHz": 2.42}, "P": {"Vzz_1e21_V_per_m2": 0.105, "asymmetry": 0.0}, "S": {"Vzz_1e21_V_per_m2": 7.32, "asymmetry": 0.59, "isotope": "33S", "quadrupole_coupling_size_MHz": 12.3, "highest_NQR_line_MHz": 6.5}}}, "ground_state": {"method": "r²SCAN+rVV10", "program": "dft", "energy_above_hull_meV_per_atom": 34, "magnetic_order": "antiferromagnetic"}, "notes_on_the_results": {"notes": ["By Löwdin's projections, Mn's d orbitals hold 5.50 electrons, and dxy + dx²−y² − (dxz + dyz)/2 − dz² is +0.06, with z along the axis of Vzz. These counts move charge from anions to cations, so they compare only between sites with like neighbours, and to about 0.03 electron. A positive imbalance makes Vzz more positive, but uneven p orbitals, which aren't counted, often outweigh it."]}, "run_times": {"this_property": ["r²SCAN+rVV10 single point with electric field gradients (18 atoms, 324 k-points, spin-polarised): 28 s on 16 vCPUs (AMD EPYC).", "r²SCAN+rVV10 single point (18 atoms, 324 k-points, spin-polarised): 30 s on 16 vCPUs (AMD EPYC).", "Together these used 15 vCPU-minutes."]}}